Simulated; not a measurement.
{"formula": "KTl2SbF6", "space_group": "P2_1/c", "property": "Bader charges", "method": {"name": "r²SCAN, with Bader's analysis of the density", "program": "our DFT code", "known_error": "In our tests on over 100 crystals, our DFT code's and VASP's mean charges of an element differed by 0.01 e in the median, and by about 0.3 e at most, in perchlorates, where our DFT code's match a calculation with all the electrons."}, "notes": ["A Bader charge is not an oxidation state: in a salt it's usually smaller, and in an alloy it also counts how the atoms share the space.", "Our own script averages the atoms' charges, and gives any maximum of the density on a bond between two like atoms of a non-metal or metalloid to those atoms.", "The values leave out spin–orbit coupling.", "The remaining notes are on the crystal's structure and ground state.", "Without spin–orbit coupling, the gap in r²SCAN of a halide of Tl or Pb is typically about 10% too narrow.", "With spin–orbit coupling a gap in r²SCAN is usually too narrow, so it needn't be nearer the real one than the gap without."], "structure": {"cell": {"a": 6.347, "b": 6.769, "c": 11.167, "beta": 124.02}, "sites": [["K", "2a", 0, 0, 0], ["Tl", "4e", 0.2293, 0.0443, 0.7401], ["Sb", "2d", 0.5, 0, 0.5], ["F", "4e", 0.1778, 0.1676, 0.4737], ["F", "4e", 0.2571, 0.7362, 0.4371], ["F", "4e", 0.3644, 0.052, 0.2722]], "relaxed_in": "r²SCAN", "starting_structure": "a calculated one from the Alexandria database"}, "values": {"mean_charges_e": {"K": 0.89, "Tl": 0.87, "Sb": 2.24, "F": -0.81}, "mean_basin_volumes_Å3": {"K": 19.3, "Tl": 31.1, "Sb": 15.3, "F": 17.0}}, "ground_state": {"method": "r²SCAN", "program": "our DFT code", "energy_above_hull_meV_per_atom": 94, "magnetic_order": "none"}, "run_times": {"this_property": ["Our DFT code, r²SCAN single point with Bader charges (20 atoms, 96 k-points): 9 s on 16 vCPUs (Intel Xeon)."]}}